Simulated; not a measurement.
{"formula": "LaSc2Ag2", "space_group": "P4/mbm", "property": "Bader charges", "method": {"name": "r²SCAN, with Bader's analysis of the density", "program": "our DFT code", "known_error": "In our tests on over 100 crystals, our DFT code's and VASP's mean charges of an element differed by 0.01 e in the median, and by about 0.3 e at most, in perchlorates, where our DFT code's match a calculation with all the electrons."}, "notes": ["A Bader charge is not an oxidation state: in a salt it's usually smaller, and in an alloy it also counts how the atoms share the space.", "Our own script averages the atoms' charges, and gives any maximum of the density on a bond between two like atoms of a non-metal or metalloid to those atoms.", "Electrons between the atoms, as in an electride, count as an atom's unless the density has a maximum there."], "caution": "The crystal's structure or ground state is in some doubt; see the notes after the results.", "values": {"mean_charges_e": {"La": 0.58, "Sc": 1.35, "Ag": -1.64}, "mean_basin_volumes_Å3": {"La": 29.8, "Sc": 14.6, "Ag": 30.5}}, "structure": {"cell": {"a": 8.171, "c": 3.594}, "sites": [["La", "2a", 0, 0, 0], ["Sc", "4h", 0.1594, 0.6594, 0.5], ["Ag", "4g", 0.3747, 0.8747, 0]], "relaxed_in": "r²SCAN", "starting_structure": "a calculated one from the Alexandria database"}, "ground_state": {"method": "r²SCAN", "program": "our DFT code", "energy_above_hull_meV_per_atom": 121, "magnetic_order": "antiferromagnetic"}, "notes_on_the_results": {"notes": ["The remaining notes are on the crystal's structure and ground state.", "Only some starts reach its moments, and DFT often gives such a metal moments that the real one lacks, so this one's may not be real."]}, "run_times": {"this_property": ["Our DFT code, r²SCAN single point with Bader charges, 2 runs (20 atoms, 200 k-points, spin-polarised): 73 s to 2.1 min each on 16 vCPUs (Intel Xeon)."]}}